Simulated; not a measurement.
{"formula": "Ca2Ni2Si", "space_group": "Fdd2", "property": "orbital make-up of the electronic states", "method": {"name": "r²SCAN, with Löwdin's projections of the states", "program": "our DFT code", "known_error": "In our tests on 61 crystals, our DFT code and VASP agreed within 0.05 eV on a centre and 1 point on a share nine times in ten, but another choice of orbitals often changes a share by 10 to 60% of itself, and typically moves a centre by 0.1 eV, or by 0.3 for an early metal's d and 0.7 for a metal's p."}, "notes": ["Our DFT code projects the states on free atoms' orbitals, made orthogonal by Löwdin's method, and our own script averages over energy, so counts and shares are approximate.", "A shell's centre is the mean energy of the middle 80% of its filled states, over all its element's atoms, and its marks are the means around their 10% and 90% points. Its count includes its share of the bonds, so a formally empty shell has one too.", "Energies are from the Fermi level, and states are counted down to −12 eV, or −17 for Si 3p. A shell may have gaps between its marks, so its centre is a mean and needn't be a level. Weight in a distant band can pull a mark far out, and the centre too.", "Densities of states are of both spins, and are converged to about 5%, except beside narrow peaks and in dips. Those at the Fermi level are averaged over about 0.1 eV, so beside a steep edge they take in its tail.", "The rest of the states lies in shells that aren't named, such as most elements' outer s, or in no orbital, as between the atoms. Most metals' empty p shells aren't projected on, so their neighbours' counts and shares take in part of that weight.", "The empty d shell of Ca is projected on for the shares, and not for the counts.", "The d shell of Ca is wide enough to take in part of the neighbours' states, so its weight at the Fermi level can be too high."], "values": {"filled_shells": {"Ni 3d": {"electrons_per_atom": 9.1, "centre_eV": -1.94, "lower_mark_eV": -3.0, "upper_mark_eV": -1.1}, "Si 3p": {"electrons_per_atom": 3.7, "centre_eV": -3.24, "lower_mark_eV": -4.9, "upper_mark_eV": -0.8}}, "states_at_the_fermi_level_per_eV_per_atom": 0.38, "mean_states_per_eV_per_atom_in_ranges_from_the_fermi_level": {"−1.5 to 0 eV": 0.75, "−0.3 to 0 eV": 0.26, "0 to 0.3 eV": 0.72, "0 to 1.5 eV": 0.61}, "shares_at_the_fermi_level_percent": {"Ni 3d": 30, "Ca 3d": 26, "Si 3p": 16, "the rest": 28}, "states_at_the_fermi_level_per_eV_per_atom_of_its_element": {"Ca 3d": 0.25, "Ni 3d": 0.28, "Si 3p": 0.31}}, "structure": {"cell": {"a": 9.281, "b": 14.508, "c": 5.521}, "sites": [["Ca", "16b", 0.0827, 0.202, 0], ["Ni", "16b", 0.0944, 0.1278, 0.4909], ["Si", "8a", 0, 0, 0.2862]], "relaxed_in": "r²SCAN", "starting_structure": "a calculated one, made by putting other elements into a structure from the Materials Project or the Crystallography Open Database and relaxing it with the learned potential PET-OMat"}, "ground_state": {"method": "r²SCAN", "program": "our DFT code", "energy_above_hull_meV_per_atom": 12, "magnetic_order": "none"}, "notes_on_the_results": {"notes": ["Within 1.5 eV of the Fermi level the density of states, per eV and atom and averaged over about 0.1 eV, is highest (1.64) at −1.40 eV. It stays above half of that from −2.63 to −1.02 eV, which reaches beyond those 1.5 eV. Within 1.5 eV of the Fermi level it is lowest (0.24) at −0.15 eV."]}, "run_times": {"this_property": ["Our DFT code, r²SCAN single point with density of states, 2 runs (10 atoms, 8×8×8 k-mesh, 15×15×15 k-mesh for the density of states): 71 to 87 s each on 16 vCPUs (AMD EPYC).", "Of these, the runs added for the analysis of the shells (methods run: r²SCAN) used 23 vCPU-minutes.", "Of these, the runs added for the analysis of the Fermi level (methods run: r²SCAN) used 19 vCPU-minutes.", "A calculation may also rest on runs that weren't added for it."]}}